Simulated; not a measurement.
{"material": "amorphous LiNbO₃", "nominal_atomic_percent": {"Li": 20.0, "Nb": 20.0, "O": 60.0}, "how_its_cells_were_made": "The learned potential PET-MAD-S 1.6 cooled 6 melts of about 100 atoms (starting temperature 3400 to 4100 K) at 95 to 110 K/ps, with its pressure corrected to DFT's, to 45% of their starting temperature, and then to 300 K in a few ps. VASP, in r²SCAN+rVV10 without spin, then relaxed each glass's atoms and volume at 0 K. Springs kept the hot anions from pairing. So fast a quench leaves more disorder than a real glass has, and the composition may really crystallise or unmix.", "cells": 6, "density": {"method": "The volume that VASP's r²SCAN+rVV10 gave after the learned potential's quench.", "known_error": "It was 4% from the measured density (root mean square) in 45 oxide glasses and dense films.", "g_per_cm3": 3.89}, "thermal_conductivity": {"method": "Calculated by the harmonic theory of Allen and Feldman, in r²SCAN+rVV10 without spin, by our plane-wave PAW DFT code. That relaxed each cell's atoms again at its volume, to 0.003 eV/Å, and found its force constants by perturbation theory, at 500 eV and Γ. They were interpolated to 4×4×4 wavevectors, with the long-ranged forces of the Born charges. A mode's diffusivity sums its couplings to the others by the heat flux, and we gave that sum's delta function a Gaussian's standard deviation of 1.1 to 1.2 meV, which is four spacings of the lower half of the modes. The modes have Bose–Einstein statistics, and the structure is frozen at every temperature. Anharmonicity, the long free paths of sound waves, any electrons' heat and a film's interfaces are left out.", "known_error": "It usually reads low, and it failed its check on films. For about 55 bulk oxide glasses at room temperature, it gave a median 0.8 of the measured value, and 0.65 to 1.1 for eight in ten. About a quarter of those were measured as diffusivities, which we multiplied by our own heat capacities. For 19 oxide and nitride films the median was 0.8 too, but that range was 0.5 to 1.6, and it predicted the changes between one laboratory's films no better than assuming none. In–Zn and In–Ga–Zn oxides read 0.45 to 0.75, and no oxide of Hf or Zr could be checked. Other temperatures are nearly unchecked, and the cold values can be much lower still, as Si₃N₄'s was at 100 K.", "numerical_tests": "In tests on three to fourteen oxide cells each, other k-points, a higher cutoff or HSE06 moved the value at 300 K by under 2%. Twice the atoms moved Al₂O₃'s by 2%, and SiO₂'s by −1 ± 8%. VASP's force constants, with our own sum, agreed within 3% in two cells.", "cautions": ["Some of these results are doubtful; see the notes after them."], "at_300_k_w_per_m_k": 0.814, "its_standard_error_over_the_cells": 0.01, "by_cell_at_300_k_w_per_m_k": {"1": 0.766, "2": 0.818, "3": 0.816, "4": 0.844, "5": 0.858, "6": 0.783}, "thermal_diffusivity_at_300_k_mm2_per_s": 0.336, "by_temperature_w_per_m_k": {"100 K": 0.395, "150 K": 0.558, "200 K": 0.673, "250 K": 0.755, "300 K": 0.814, "400 K": 0.889, "500 K": 0.932, "600 K": 0.958}, "notes_on_the_results": {"cautions": ["In cell 4, some interpolated modes away from Γ are imaginary, and are left out.", "In cell 4, halving or doubling the Gaussian changes the value at 100 K by 15%."]}}, "minimum_thermal_conductivity": {"method": "Cahill and Pohl's formula, for comparison, with the speeds of sound from Voigt's averages of VASP's r²SCAN+rVV10 elastic constants. For those a learned potential proposed how the ions follow a strain.", "known_error": "For about 75 oxides and nitrides, the value at 300 K was a median 1.0 times the measured one, and 0.7 to 1.6 for eight in ten. Such cells' Young's moduli average about a fifth under the measured ones, so the speeds are probably a tenth low.", "longitudinal_and_transverse_speeds_km_per_s": [4.79, 2.66], "at_300_k_w_per_m_k": 0.93, "at_high_temperature_w_per_m_k": 1.0}, "thermodynamics": {"method": "Our harmonic sums over the same r²SCAN+rVV10 modes of our DFT code, at constant volume.", "known_error": "They weren't checked against measurements. They leave out anharmonicity, expansion, the glass transition and the configurational entropy.", "heat_capacity_j_per_g_k": {"100 K": 0.244, "150 K": 0.381, "200 K": 0.486, "250 K": 0.565, "300 K": 0.624, "400 K": 0.7, "500 K": 0.744, "600 K": 0.771}, "vibrational_entropy_at_300_k_j_per_k_and_mole_of_atoms": 18.7, "zero_point_energy_mev_per_atom": 71.9}, "vibrations": {"method": "Our sums over the same harmonic r²SCAN+rVV10 modes and Allen–Feldman diffusivities of our DFT code, with the cells pooled. A participation ratio is 1 where all atoms share a mode's energy equally.", "known_error": "They weren't checked against measurements. In four cells of various glasses, VASP's wavenumbers agreed within about 5 cm⁻¹ (root mean square). So small a cell describes the lowest band poorly, and overstates a localised mode's participation ratio.", "columns": ["per cent of the modes", "their mean diffusivity in mm²/s", "per cent of the conductivity at 300 K", "their mean participation ratio at Γ", "per cent of the infrared intensity at Γ, by the Born charges of every cell"], "by_wavenumber_per_cm": {"0 to 50": [1.5, 0.939, 5.7, 0.26, 0.1], "50 to 100": [6.2, 0.525, 12.9, 0.31, 0.8], "100 to 150": [7.4, 0.392, 11.3, 0.37, 1.7], "150 to 200": [8.6, 0.36, 11.8, 0.42, 3.6], "200 to 250": [9.3, 0.362, 12.3, 0.43, 5.3], "250 to 300": [9.0, 0.361, 11.3, 0.43, 8.3], "300 to 350": [8.7, 0.315, 9.1, 0.4, 8.3], "350 to 400": [7.9, 0.269, 6.6, 0.36, 7.4], "400 to 450": [7.1, 0.216, 4.4, 0.3, 7.2], "450 to 500": [6.2, 0.181, 3.0, 0.23, 7.9], "500 to 550": [5.5, 0.178, 2.4, 0.18, 10.2], "550 to 600": [4.1, 0.221, 2.0, 0.18, 9.2], "600 to 650": [3.5, 0.257, 1.8, 0.18, 7.2], "650 to 700": [2.8, 0.281, 1.4, 0.2, 7.0], "700 to 750": [2.3, 0.348, 1.3, 0.21, 5.7], "750 to 800": [2.4, 0.311, 1.1, 0.19, 3.7], "800 to 850": [2.7, 0.261, 0.9, 0.18, 3.2], "850 to 900": [2.9, 0.177, 0.6, 0.11, 2.1], "900 to 950": [1.8, 0.116, 0.2, 0.07, 1.1], "950 to 1000": [0.1, 0.045, 0.0, 0.02, 0.1]}}, "dielectric_response": {"method": "Perturbation theory in r²SCAN+rVV10 by our DFT code, on a shifted 2×2×2 mesh, with the ions' part from the harmonic modes at Γ. One soft mode can dominate that part in a cell, so these are medians over every cell.", "known_error": "These weren't themselves checked against measurements. In 356 oxide cells both constants were a median 2% above those of a method in VASP, whose static constant erred by about 25% against measured oxides. That one was 1.6 to 1.8 times too high for five of nine films with much La or Zr, and only 0.4 to 0.6 of the four highest measured constants, those of Nb₂O₅, SrTa₂O₆, LaLuO₃ and a bismuth borate.", "electronic_dielectric_constant": 3.78, "static_dielectric_constant": 16.5, "mean_born_charges_e": {"Li": 1.19, "Nb": 5.23, "O": -2.14}}, "run_times": ["r²SCAN+rVV10 relaxation, perturbation theory with a field and Allen–Feldman sums in our DFT code, 6 runs (100 atoms): 456 to 522 s each on 16 vCPUs (AMD EPYC)."]}